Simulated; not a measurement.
{"formula": "Na2NiH5", "space_group": "P4/mmm", "property": "orbital make-up of the electronic states", "method": {"name": "r²SCAN, with Löwdin's projections of the states", "program": "our DFT code", "known_error": "In our tests on 61 crystals, our DFT code and VASP agreed within 0.05 eV on a centre and 1 point on a share nine times in ten, but another choice of orbitals often changes a share by 10 to 60% of itself, and typically moves a centre by 0.1 eV, or by 0.3 for an early metal's d and 0.7 for a metal's p."}, "notes": ["Our DFT code projects the states on free atoms' orbitals, made orthogonal by Löwdin's method, and our own script averages over energy, so counts and shares are approximate.", "A shell's centre is the mean energy of the middle 80% of its filled states, over all its element's atoms, and its marks are the means around their 10% and 90% points. Its count includes its share of the bonds, so a formally empty shell has one too.", "Energies are from the Fermi level, and states are counted down to −12 eV. A shell may have gaps between its marks, so its centre is a mean and needn't be a level. Weight in a distant band can pull a mark far out, and the centre too.", "Densities of states are of both spins, and are converged to about 5%, except beside narrow peaks and in dips. Those at the Fermi level are averaged over about 0.1 eV, so beside a steep edge they take in its tail.", "The rest of the states lies in shells that aren't named, such as most elements' outer s, or in no orbital, as between the atoms. Most metals' empty p shells aren't projected on, so their neighbours' counts and shares take in part of that weight."], "values": {"filled_shells": {"Ni 3d": {"electrons_per_atom": 8.8, "centre_eV": -3.52, "lower_mark_eV": -5.5, "upper_mark_eV": -2.5}, "H 1s": {"electrons_per_atom": 1.4, "centre_eV": -5.02, "lower_mark_eV": -7.9, "upper_mark_eV": -3.3}}, "states_at_the_fermi_level_per_eV_per_atom": 0.076, "mean_states_per_eV_per_atom_in_ranges_from_the_fermi_level": {"−1.5 to 0 eV": 0.049, "−0.3 to 0 eV": 0.071, "0 to 0.3 eV": 0.076, "0 to 1.5 eV": 0.12}, "shares_at_the_fermi_level_percent": {"H 1s": 45, "Ni 3d": 41, "the rest": 14}, "states_at_the_fermi_level_per_eV_per_atom_of_its_element": {"Ni 3d": 0.25, "H 1s": 0.055}}, "structure": {"cell": {"a": 4.977, "c": 3.332}, "sites": [["Na", "2e", 0, 0.5, 0.5], ["Ni", "1a", 0, 0, 0], ["H", "1b", 0, 0, 0.5], ["H", "4j", 0.2159, 0.2159, 0]], "relaxed_in": "r²SCAN", "starting_structure": "a calculated one, made by putting other elements into a structure from the Materials Project or the Crystallography Open Database and relaxing it with the learned potential PET-OMat"}, "ground_state": {"method": "r²SCAN", "program": "our DFT code", "energy_above_hull_meV_per_atom": 0, "magnetic_order": "none"}, "notes_on_the_results": {"notes": ["Within 1.5 eV of the Fermi level the density of states, per eV and atom and averaged over about 0.1 eV, is highest (0.18) at +1.25 eV. Within 1.5 eV of the Fermi level it is lowest (0.037) at −0.75 eV."]}, "run_times": {"this_property": ["Our DFT code, r²SCAN single point with density of states (8 atoms, 539 k-points, 3,380-point k-mesh for the density of states): 29 s on 4 vCPUs (Intel Xeon)."]}}